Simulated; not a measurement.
{"formula": "Ta5Ru6Sb", "space_group": "Immm", "property": "electric field gradients and quadrupole couplings", "method": {"name": "r²SCAN", "program": "dft", "known_error": "In our tests on 74 crystals, 83 quadrupole couplings of various elements lay typically 10% from the measured ones, and within 25% four times in five, though small ones can be far off."}, "notes": ["The gradients are for atoms at rest. Vzz is the tensor's principal value of largest size. A coupling is the size of eQVzz/h, for the isotope's tabulated quadrupole moment Q (Stone, IAEA, INDC(NDS)-0833, 2021). A site's number counts its element's sites in the structure's order.", "Spin–orbit coupling is left out, which can move the gradients at and beside Ta and Sb. In our tests it moved some heavy elements' by next to nothing, and Bi's in Bi₂Se₃ by over half."], "caution": "Some of these results are doubtful; see the notes after them.", "structure": {"cell": {"a": 4.314, "b": 6.879, "c": 12.778}, "sites": [["Ta", "2a", 0, 0, 0], ["Ta", "4i", 0, 0, 0.3211], ["Ta", "4j", 0.5, 0, 0.1492], ["Ru", "4h", 0, 0.2262, 0.5], ["Ru", "8l", 0, 0.2645, 0.1691], ["Sb", "2d", 0.5, 0, 0.5]], "relaxed_in": "r²SCAN", "starting_structure": "a calculated one from the Alexandria database"}, "values": {"sites": {"Ta1": {"Vzz_1e21_V_per_m2": 16.7, "asymmetry": 0.43, "isotope": "181Ta", "quadrupole_coupling_size_MHz": 1277, "highest_NQR_line_MHz": 269}, "Ta2": {"Vzz_1e21_V_per_m2": -10.0, "asymmetry": 0.33, "isotope": "181Ta", "quadrupole_coupling_size_MHz": 769, "highest_NQR_line_MHz": 163}, "Ta3": {"Vzz_1e21_V_per_m2": 3.42, "asymmetry": 1.0, "isotope": "181Ta", "quadrupole_coupling_size_MHz": 263, "highest_NQR_line_MHz": 50.3}, "Ru1": {"Vzz_1e21_V_per_m2": 3.05, "asymmetry": 0.05, "isotope": "101Ru", "quadrupole_coupling_size_MHz": 34.0, "highest_NQR_line_MHz": 10.2}, "Ru2": {"Vzz_1e21_V_per_m2": 3.69, "asymmetry": 0.43, "isotope": "101Ru", "quadrupole_coupling_size_MHz": 41.0, "highest_NQR_line_MHz": 11.9}, "Sb": {"Vzz_1e21_V_per_m2": -4.92, "asymmetry": 0.43, "Vzz_axis": "along a", "isotope": "121Sb", "quadrupole_coupling_size_MHz": 64.7, "highest_NQR_line_MHz": 18.8}}}, "ground_state": {"method": "r²SCAN", "program": "dft", "energy_above_hull_meV_per_atom": 68, "magnetic_order": "none"}, "notes_on_the_results": {"notes": ["By Löwdin's projections, Sb's p orbital along the axis of Vzz holds 1.16 electrons, and the two across it 1.12 each on average. These counts move charge from anions to cations, so they compare only between sites with like neighbours, and to about 0.03 electron. In our tests an imbalance of under 0.2 electron followed the gradient poorly.", "At Ta1, Ta2, Ta3, Ru1 and Ru2, a coarser mesh of k-points may change the gradient by up to a quarter, or by 0.04 × 10²¹ V/m² where it is small.", "Where the asymmetry is near 1, Vzz's sign and axis say little."]}, "run_times": {"this_property": ["r²SCAN single point with electric field gradients, 2 runs (12 atoms): 7 s (480 k-points) and 29 s (1,080 k-points) on 16 vCPUs.", "r²SCAN single point (12 atoms, 480 k-points): 14 s on 16 vCPUs (Intel Xeon).", "Together these used 13 vCPU-minutes."]}}